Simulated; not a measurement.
{"formula": "Ba3MgSn2", "space_group": "Ibam", "property": "band gap under pressure", "method": {"name": "r²SCAN, from cells of slightly less and more volume with the shape and atoms relaxed, at 0 K", "program": "dft", "known_error": "In our tests of r²SCAN on nine mostly stiff crystals without moments, the gap's dE/d ln V was on average 1.0 eV from the measured one and its dE/dP 7 meV per GPa, though a soft crystal's error per GPa can be many times that."}, "notes": ["The slopes leave out spin–orbit coupling, which can change them."], "caution": "The crystal's structure or ground state is in some doubt; see the notes after the results.", "structure": {"cell": {"a": 8.237, "b": 16.09, "c": 7.333}, "sites": [["Ba", "4a", 0, 0, 0.25], ["Ba", "8j", 0.1884, 0.3229, 0], ["Mg", "4b", 0.5, 0, 0.25], ["Sn", "8j", 0.2116, 0.6091, 0]], "relaxed_in": "r²SCAN", "starting_structure": "a calculated one from the Alexandria database"}, "values": {"gap_slope_with_pressure_meV_per_GPa": -75.1, "gap_slope_with_log_volume_eV": 1.61, "least_direct_gap_slope_with_log_volume_eV": 1.61, "hydrostatic_bulk_modulus_GPa": 21.4}, "ground_state": {"method": "r²SCAN", "program": "dft", "energy_above_hull_meV_per_atom": 82, "band_gap_eV": 0.4, "band_gap_with_spin_orbit_eV": 0.39, "magnetic_order": "none"}, "notes_on_the_results": {"notes": ["With 1% less and more volume (steps of 0.01 in ln V), and the shape and atoms relaxed, the pressure changes by +0.22 and −0.21 GPa, which is a bulk modulus of 21.4 GPa. Each 1% of volume changes a by 0.61%, b by 0.01% and c by 0.38%.", "The r²SCAN gap changes by −16 meV when squeezed and by +16 meV when stretched, so dE/d ln V is 1.61 eV and dE/dP is −75.1 meV per GPa.", "The gap stays direct, so the least direct gap has nearly the same slope.", "The remaining notes are on the crystal's structure and ground state.", "In r²SCAN, a gap as narrow as this crystal's is often half the real one, or less."]}, "run_times": {"this_property": ["r²SCAN relaxation in a fixed cell, 6 runs (12 atoms, 75 k-points): from 5 s (1 step) to 13 s (3 steps) on 16 vCPUs, summing to 55 s.", "r²SCAN single point with band energies, 3 runs (12 atoms, 48 k-points, bands at 24 k-points): 30 to 40 s each on 4 vCPUs (Intel Xeon), summing to 1.7 min.", "Together these used 21 vCPU-minutes."]}}